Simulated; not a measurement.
{"step": "O3* → O2* + O*", "covered_by": "(Cp)*, 3 in the cell, or 1.8 a nm²", "abbreviations": {"Cp": "cyclopentadienyl, C5H5"}, "face": "Ru(10-15)", "about": "Part of a network of reactions for the thermal atomic layer deposition of Ru on itself. The slab was cut from the crystal at rev-vdW-DF2's lattice (a = 2.711, c = 4.276 Å), and is 7.2 Å thick, with its lowest 50% of atoms held. It has narrow (0001) terraces, between steps of both close-packed sorts. In rev-vdW-DF2's tests of this slab with Cl, CO and an adatom, a finer k-mesh than the energies' moved an energy of adsorption by up to 0.01 eV (0.6%), a wider cell (where the site was the same) by 0.01 eV (0.6%), and more held layers by 0.13 eV (7.0%), where the percentages are of those energies' mean size.", "method": "Plane-wave PAW DFT in our DFT code. rev-vdW-DF2 made the structures and vibrations, from starts that learned potentials proposed, and r²SCAN+rVV10, optB88-vdW and RPBE are single points on those structures. optB88-vdW is close kin to rev-vdW-DF2, so their agreement shows little. RPBE has no dispersion, so it binds large fragments too weakly, to the slab and to each other. A star marks what is adsorbed. Energies are electronic, with no zero-point energy unless they say so. PET-MAD ran with D3 dispersion. The slab is Ru100, with its lowest 50 atoms held, in a cell of 1.69 nm² by 22.5 Å, with a dipole correction. Its k-mesh is 2×2 shifted for structures and 2×2 shifted for energies, which are extrapolated from a Gaussian smearing of 0.2 eV. Each energy had a search for lower electronic states. rev-vdW-DF2's also tested for a magnet, and the other methods have spin only where it found one. In a bond or a structure the slab's atoms are marked (s) and the layer's (l), and z is from the slab's highest atom under the layer alone. Atoms count as bonded within 1.22 times the sum of their covalent radii plus 0.1 Å, and hollows of different stacking aren't told apart. Wavenumbers are with the slab held still, so by the reduced mass the stretch of a bond to one of its atoms is too low, by up to about half where that atom is much the lighter. The layer is held still too, so the stretch of a heavy atom's bond to one of its light atoms can be several times too low. The layer's copies are spectators, and whatever the equation names is added to them. Every structure has that same count, which stay whole on the slab but are arranged anew, and its energy is taken against the layer alone, as its own search arranged it, which needn't be the lowest way. What is added can squeeze the spectators into the rest of a small cell, which can cost more than on a wide face at this coverage. Only a metal atom that is added, bare or in a complex, may bond to spectators, and not if one of its ligands is their like. Any other bond to one counts as another species, and so as another step. Whether such a layer would form, or last at a process's temperature, isn't tested here. Each reactant and product is at its lowest found, in a cell of its own with the whole layer. But O3* was sought by landing the free molecule, so a lower form may lie behind a barrier. A path may pass through such a form, and the values still count from the given one.", "the_layer_alone_in_rev-vdW-DF2": {"copies_by_their_bonds": {"C to 1 Ru (×4); C to 2 Ru": 2, "C to 1 Ru (×5)": 1}}, "search": "The learned potential PET-MAD began 18 scans and 40 guesses with the bonds half made, tried tops in 32 further arrangements of the spectators, and refined the lowest. DFT tried 4 of its lowest paths, and a lower one may exist. Moves between sites, of the spectators too, are taken to be faster than the step.", "known_errors": ["Against 15 barriers of small molecules on Ru, Rh, Ir and NiAl, derived from measurements (three are those of functionals that match molecular beams, one of them RPBE), the mean absolute error was 0.41 eV (46% of the mean size) in rev-vdW-DF2, 0.50 (55%) in r²SCAN+rVV10, 0.35 (39%) in optB88-vdW and 0.16 (18%) in RPBE. On average rev-vdW-DF2 put the 7 from the gas 0.56 eV (77%) too low, the 5 splittings on the surface 0.29 eV (31%) too low and the 3 recombinations 0.28 eV (22%) too high. In rev-vdW-DF2, 29 differences between them of over 0.2 eV (0.87 on average) were 58% off, and 86% had the right sign. So rev-vdW-DF2 missed our pass mark (0.2 eV and 25%, with differences under 50% off and 85% right in sign). RPBE met it. Trends between faces are barely tested. No measured case had a halogen, a precursor or a large ligand, or was on Mo or a silicide.", "That check is of clean faces. Among spectators only two values were checked, water's binding among O on Ru and CO's barrier to burning among O on Rh (with 0.44 of a layer, against the measured 0.5), and the mean absolute error was 0.18 eV (20% of the mean size) in rev-vdW-DF2, 0.33 (37%) in r²SCAN+rVV10, 0.18 (21%) in optB88-vdW and 0.27 (30%) in RPBE. These are too few for a pass.", "A lower arrangement may exist. A fragment that is no step's reactant has seldom had such a start.", "Of 161 random states and tops on covered faces, a search twice as long from another seed found one lower by over 0.1 eV for 29 (18%), by 1.12 eV at most, and only a higher one for 25. It found one for 1 of the 2 that had none.", "In 14 random cases with no spin in the narrower cells, VASP's r²SCAN+rVV10 gave the saddles' heights over their two ends within 0.008 eV of this program's on average (1.0% of their mean size), and 0.04 eV at worst."], "outcome": "On the lowest proposed path DFT found no saddle, and its start relaxed straight to the products. The top is no stationary point: DFT relaxed it with its reacting coordinates held where PET-MAD's path was highest, and with springs on any other bond within the adsorbate that was about to part.", "top_above_the_free_molecule_eV": {"covered": {"rev-vdW-DF2": -3.9, "r²SCAN+rVV10": -4.3, "optB88-vdW": -4.02, "RPBE": -3.35, "range": "0.95 eV, 24% of their mean size (0.40 eV without RPBE)", "signs": "agree"}}, "entrance": "PET-MAD pressed the molecule through the layer onto the slab and lifted it off in several ways, and DFT relaxed only the highest point of the lowest one or two, with the height of its centre held and springs that keep its bonds from stretching far, which can raise it. A point whose layer then moved by over 0.8 Å is passed over, so the easiest way in may be lower. It lay 3.8 Å from the slab, and at -0.81 eV against the free molecule in rev-vdW-DF2. So no clear barrier over the gas was seen, but the potential may hide one further in. The layer moved by up to 0.7 Å in that relaxation, so a point further in may lie higher.", "in_rev-vdW-DF2": {"apart": {"O*": "O to 2 Ru"}, "along_the_path": {"top": {"eV_against_the_top_on_the_structures_mesh": 0.0, "parting_O2–O3_Å": 1.45, "bonded": "O to 1 Ru (×2)"}, "after": {"eV_against_the_top_on_the_structures_mesh": -1.46, "parting_O2–O3_Å": 4.34, "bonded": "O to 2 Ru; O to 1 Ru"}}, "at_the_top": {"bonds_to_the_slab_Å": {"O1–Ru(s)": [1.92], "O3–Ru(s)": [1.91]}, "own_bonds_Å": {"O1–O2": 1.44, "O2–O3": 1.45}, "bader_charge_e": -0.96, "bader_charges_e": {"O1": -0.46, "O2": -0.02, "O3": -0.47}, "work_function_eV": {"the_layer_alone": 3.99, "with_it": 4.16}, "wavenumbers_cm-1": "107i 45 128 153 170 390 458 515 744", "to_the_nearest_spectators_Å": ["O3–H(l) 2.41", "O1–H(l) 2.76", "O1–H(l) 4.60"], "structure_Å": "O1 0.00 0.00 1.72; O2 0.25 -1.24 2.40; O3 1.14 -2.14 1.71; Ru(s) 0.46 0.39 -0.10; Ru(s) 1.75 -1.99 -0.10; H(l) 1.70 -4.43 2.19; H(l) -2.50 -1.15 1.59; H(l) 2.39 3.93 1.68"}}, "notes": ["O3* has no energy on this layer, as no state was found in which both stay whole, with no bond between them that would count as another species.", "O2* stayed whole only on top of the layer, so no energy or rate is taken from the products.", "On the clean face's lowest proposed path DFT found no saddle, as it only falls towards the products, so there is no top to compare."], "run_times": ["a search for a fragment's layers with the learned potential PET-MAD (200 atoms): 5,025 s on 16 vCPUs (AMD EPYC).", "anneals by molecular dynamics, and relaxations with a learned potential, and not DFT (130 atoms): 131 s on one shared H100.", "relaxations with a learned potential, and not DFT (130 atoms): 1 s on one shared H100.", "rev-vdW-DF2 relaxation of a slab in our DFT code, 5 runs (130 atoms): 680 to 1,435 s each on 16 vCPUs (AMD EPYC, Intel Xeon).", "rev-vdW-DF2 single point on a slab in our DFT code, with a search for lower electronic states, 4 runs (130 to 133 atoms): 76 to 840 s each on 16 vCPUs (AMD EPYC).", "a search for a fragment's poses with the learned potential PET-MAD (103 atoms): 1,063 s on 16 vCPUs (AMD EPYC).", "a search for a step's saddles with the learned potential PET-MAD, 2 runs (103 to 133 atoms): 1,622 to 2,636 s each on 16 vCPUs (Intel Xeon).", "a search for a fragment's poses among spectators with the learned potential PET-MAD (133 atoms): 1,361 s on 16 vCPUs (AMD EPYC).", "rev-vdW-DF2 search for a saddle and its ends in our DFT code, with the learned potential PET-MAD choosing the steps (133 atoms): 1,139 s on 16 vCPUs (AMD EPYC).", "r²SCAN+rVV10 single point on a slab in our DFT code, with a search for lower electronic states, 2 runs (130 to 133 atoms): 507 to 1,019 s each on 16 vCPUs (Intel Xeon).", "optB88-vdW single point on a slab in our DFT code, with a search for lower electronic states, 2 runs (130 to 133 atoms): 61 to 98 s each on 16 vCPUs (AMD EPYC).", "RPBE single point on a slab in our DFT code, with a search for lower electronic states, 2 runs (130 to 133 atoms): 100 to 284 s each on 16 vCPUs (Intel Xeon).", "rev-vdW-DF2 force constants of an adsorbate by finite differences in our DFT code (133 atoms): 576 s on 16 vCPUs (AMD EPYC)."]}